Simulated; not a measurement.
{"formula": "Y2Ni5Cu5", "space_group": "Pmmm", "property": "electric field gradients and quadrupole couplings", "method": {"name": "r²SCAN", "program": "our DFT code", "known_error": "In our tests on 74 crystals, 83 quadrupole couplings of various elements lay typically 10% from the measured ones, and within 25% four times in five, though small ones can be far off."}, "notes": ["The gradients are for atoms at rest. Vzz is the tensor's principal value of largest size. A coupling is the size of eQVzz/h, for the isotope's tabulated quadrupole moment Q (Stone, IAEA, INDC(NDS)-0833, 2021). A site's number counts its element's sites in the structure's order."], "caution": "Some of these results are doubtful; see the notes after them.", "structure": {"cell": {"a": 3.925, "b": 4.938, "c": 8.529}, "sites": [["Y", "1a", 0, 0, 0], ["Y", "1g", 0, 0.5, 0.5], ["Ni", "1d", 0.5, 0, 0.5], ["Ni", "4v", 0.5, 0.2491, 0.2515], ["Cu", "1f", 0.5, 0.5, 0], ["Cu", "2q", 0, 0, 0.333], ["Cu", "2r", 0, 0.5, 0.1704]], "relaxed_in": "r²SCAN", "starting_structure": "a calculated one from the Materials Project"}, "values": {"sites": {"Y1": {"Vzz_1e21_V_per_m2": 5.24, "asymmetry": 0.4}, "Y2": {"Vzz_1e21_V_per_m2": 5.28, "asymmetry": 0.13}, "Ni1": {"Vzz_1e21_V_per_m2": 2.93, "asymmetry": 0.95, "isotope": "61Ni", "quadrupole_coupling_size_MHz": 11.5, "highest_NQR_line_MHz": 6.55}, "Ni2": {"Vzz_1e21_V_per_m2": -3.37, "asymmetry": 0.79, "isotope": "61Ni", "quadrupole_coupling_size_MHz": 13.2, "highest_NQR_line_MHz": 7.25}, "Cu1": {"Vzz_1e21_V_per_m2": -5.44, "asymmetry": 0.61, "Vzz_axis": "along c", "isotope": "63Cu", "quadrupole_coupling_size_MHz": 28.9, "highest_NQR_line_MHz": 15.3}, "Cu2": {"Vzz_1e21_V_per_m2": -4.97, "asymmetry": 0.1, "Vzz_axis": "along a", "isotope": "63Cu", "quadrupole_coupling_size_MHz": 26.4, "highest_NQR_line_MHz": 13.2}, "Cu3": {"Vzz_1e21_V_per_m2": -5.25, "asymmetry": 0.31, "Vzz_axis": "along a", "isotope": "63Cu", "quadrupole_coupling_size_MHz": 27.9, "highest_NQR_line_MHz": 14.2}}}, "ground_state": {"method": "r²SCAN", "program": "our DFT code", "energy_above_hull_meV_per_atom": 1, "magnetic_order": "none"}, "notes_on_the_results": {"notes": ["By Löwdin's projections, Cu1's d orbitals hold 9.74 electrons, and dxy + dx²−y² − (dxz + dyz)/2 − dz² is +0.02, with z along the axis of Vzz; Cu2's d orbitals hold 9.71 electrons, and dxy + dx²−y² − (dxz + dyz)/2 − dz² is +0.03, with z along the axis of Vzz; Cu3's d orbitals hold 9.72 electrons, and dxy + dx²−y² − (dxz + dyz)/2 − dz² is +0.02, with z along the axis of Vzz. These counts move charge from anions to cations, so they compare only between sites with like neighbours, and to about 0.03 electron. A positive imbalance makes Vzz more positive, but uneven p orbitals, which aren't counted, often outweigh it.", "The gradient at Ni1 and Ni2 is less sure than the known error says. In our repeats of gradients over 0.3 × 10²¹ V/m² that passed our other checks, our DFT code's and VASP's sizes differed by over a quarter at 17 of 48 sites of Ni and 12 of 44 of Ir, against 4% of all others.", "At Y1, Y2, Ni1 and Ni2, a coarser mesh of k-points may change the gradient by up to a quarter, or by 0.04 × 10²¹ V/m² where it is small.", "Where the asymmetry is near 1, Vzz's sign and axis say little."]}, "run_times": {"this_property": ["Our DFT code, r²SCAN single point with electric field gradients (12 atoms, 1,188 k-points): 41 s on 16 vCPUs (Intel Xeon).", "Our DFT code, r²SCAN single point with electric field gradients (12 atoms, 504 k-points): 87 s on 4 vCPUs (Intel Xeon).", "Our DFT code, r²SCAN single point (12 atoms, 504 k-points): 87 s on 4 vCPUs (Intel Xeon).", "Together these used 23 vCPU-minutes."]}}